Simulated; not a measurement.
{"formula": "MgRhAg", "space_group": "P3m1", "property": "electric field gradients and quadrupole couplings", "method": {"name": "r²SCAN", "program": "dft", "known_error": "In our tests on 74 crystals, 83 quadrupole couplings of various elements lay typically 10% from the measured ones, and within 25% four times in five, though small ones can be far off."}, "notes": ["The gradients are for atoms at rest. Vzz is the tensor's principal value of largest size. A coupling is the size of eQVzz/h, for the isotope's tabulated quadrupole moment Q (Stone, IAEA, INDC(NDS)-0833, 2021). A site's number counts its element's sites in the structure's order."], "structure": {"cell": {"a": 4.445, "c": 5.506}, "sites": [["Mg", "1a", 0, 0, 0], ["Mg", "1b", "1/3", "2/3", 0.3335], ["Rh", "1a", 0, 0, 0.4857], ["Rh", "1c", "2/3", "1/3", 0.1554], ["Ag", "1b", "1/3", "2/3", 0.8335], ["Ag", "1c", "2/3", "1/3", 0.6538]], "relaxed_in": "r²SCAN", "starting_structure": "a calculated one from the Alexandria database"}, "values": {"sites": {"Mg1": {"Vzz_1e21_V_per_m2": -0.16, "asymmetry": 0.0, "Vzz_axis": "along c (towards a neighbouring Rh)", "isotope": "25Mg", "quadrupole_coupling_size_MHz": 0.775, "highest_NQR_line_MHz": 0.232}, "Mg2": {"Vzz_1e21_V_per_m2": 0.78, "asymmetry": 0.0, "Vzz_axis": "along c (towards a neighbouring Ag)", "isotope": "25Mg", "quadrupole_coupling_size_MHz": 3.74, "highest_NQR_line_MHz": 1.12}, "Rh1": {"Vzz_1e21_V_per_m2": 1.54, "asymmetry": 0.0}, "Rh2": {"Vzz_1e21_V_per_m2": -2.92, "asymmetry": 0.0}, "Ag1": {"Vzz_1e21_V_per_m2": 2.92, "asymmetry": 0.0}, "Ag2": {"Vzz_1e21_V_per_m2": -2.34, "asymmetry": 0.0}}}, "ground_state": {"method": "r²SCAN", "program": "dft", "energy_above_hull_meV_per_atom": 111, "magnetic_order": "none"}, "notes_on_the_results": {"notes": ["At Rh1, Rh2, Ag1 and Ag2, a coarser mesh of k-points may change the gradient by up to a quarter, or by 0.04 × 10²¹ V/m² where it is small."]}, "run_times": {"this_property": ["r²SCAN single point with electric field gradients (6 atoms, 3,888 k-points): 16 s on 16 vCPUs (AMD EPYC).", "r²SCAN single point with electric field gradients (6 atoms, 2,304 k-points): 70 s on 4 vCPUs (Intel Xeon).", "Together these used 8.9 vCPU-minutes."]}}